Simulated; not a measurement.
{"formula": "Sb4Se3SI4", "space_group": "Pm", "property": "Bader charges", "method": {"name": "r²SCAN+rVV10, with Bader's analysis of the density", "program": "our DFT code", "known_error": "In our tests on over 100 crystals, our DFT code's and VASP's mean charges of an element differed by 0.01 e in the median, and by about 0.3 e at most, in perchlorates, where our DFT code's match a calculation with all the electrons."}, "notes": ["Sites are numbered by element in the order of the structure's list, and are given only where an element's atoms differ by 0.05 e or more.", "A Bader charge is not an oxidation state: in a salt it's usually smaller, and in an alloy it also counts how the atoms share the space.", "Our own script averages the atoms' charges, and gives any maximum of the density on a bond between two like atoms of a non-metal or metalloid to those atoms.", "The values leave out spin–orbit coupling.", "The remaining notes are on the crystal's structure and ground state.", "The gap in r²SCAN+rVV10 is typically 20 to 30% too narrow, by our tests.", "With spin–orbit coupling a gap in r²SCAN+rVV10 is usually too narrow, so it needn't be nearer the real one than the gap without."], "structure": {"cell": {"a": 8.787, "b": 4.126, "c": 10.445, "beta": 90.4}, "sites": [["Sb", "1a", 0, 0, 0], ["Sb", "1a", 0.4986, 0, 0.7513], ["Sb", "1b", 0.2316, 0.5, 0.2619], ["Sb", "1b", 0.729, 0.5, 0.5019], ["Se", "1a", 0.2802, 0, 0.0848], ["Se", "1a", 0.7819, 0, 0.6773], ["Se", "1b", 0.9498, 0.5, 0.1767], ["S", "1b", 0.4647, 0.5, 0.586], ["I", "1a", 0.1043, 0, 0.4596], ["I", "1a", 0.5965, 0, 0.3049], ["I", "1b", 0.1334, 0.5, 0.803], ["I", "1b", 0.6232, 0.5, 0.9516]], "relaxed_in": "r²SCAN+rVV10", "starting_structure": "a calculated one from the Materials Project"}, "values": {"mean_charges_e": {"Sb": 1.07, "Se": -0.61, "S": -0.8, "I": -0.41}, "charges_of_unlike_sites_e": {"Sb1": 1.02, "Sb2": 1.13, "Sb3": 1.03, "Sb4": 1.1}, "mean_basin_volumes_Å3": {"Sb": 24.0, "Se": 29.3, "S": 26.8, "I": 41.9}}, "ground_state": {"method": "r²SCAN+rVV10", "program": "our DFT code", "energy_above_hull_meV_per_atom": 2, "magnetic_order": "none"}, "run_times": {"this_property": ["Our DFT code, r²SCAN+rVV10 single point with Bader charges (12 atoms, 108 k-points): 28 s on 16 vCPUs (Intel Xeon)."]}}